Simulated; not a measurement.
{"property": "how strain changes a point defect's energies", "host": "zinc-blende ZnTe", "formula": "ZnTe", "defect": "N on a site of Te paired with a vacancy of Zn", "symbol": "N_Te–v_Zn", "method": "Plane-wave PAW DFT, in a supercell of 256 sites with one k-point away from Γ, Gaussian smearing of 0.01 eV and no symmetry, at 0 K and without vibrations, dispersion or spin–orbit coupling. Each charge starts from its own lowest site, structure and spin, which a search of many sites, rebonded shapes and random moves had found in r²SCAN and HSE06, without strain and with an older build. Other low shapes or spins were tried again here, and any that came lower was taken. HSE06 relaxed the atoms to 0.005 eV/Å without strain, and to 0.01 at each strain of the series. DD-r²SCAN and r²SCAN each moved the atoms again, without strain. Each method has its own lattice and elastic constants, and its cutoff's middle is 510 eV in HSE06, 570 eV in DD-r²SCAN and 570 eV in r²SCAN. DD-r²SCAN is a dielectric-dependent global hybrid on r²SCAN, whose 12.7% of exact exchange is the inverse of r²SCAN's optical permittivity. G₀W₀ gives only the slope of the host's gap, on r²SCAN's orbitals and lattice and among 6×6×6 k-points. Each relaxed cell was searched for lower electronic states, with an open shell's net spin held. A strained one starts from the unstrained structure and magnetic order, so another form may come lower under strain. Dipoles come from the stress less the perfect supercell's, averaged over the defect's own symmetry. Charged formation energies have Kumagai and Oba's correction, with r²SCAN's static permittivity and its slope in the strain. Their dipoles take the band edge's own slope, in place of the program's estimated offset.", "known_error": "Against measurements, and as a share of their mean size, HSE06 missed the volumes of 12 dopants in Si, Ge, GaAs and diamond by 20% on average, the pressure shifts of 16 levels in Si, Ge, GaAs and InP by 19%, and the traceless dipoles of 6 defects in Si and diamond by 26%, with every clear sign right. Most of those levels' shifts are largely the band's own. No other host was checked, and so no oxide or nitride.", "definitions": "Strain and stress are positive in tension. The conventional cell's a lies along x and its b in the plane of x and y, and tensors are listed as xx, yy, zz, yz, xz and xy. The elastic dipole is minus the formation energy's slope in the strain, with the atoms' chemical potentials fixed. The relaxation volume is that energy's slope in the pressure, where 1 Å³ is 6.24 meV/GPa. It's the crystal's change of volume at a fixed number of sites. An atom's listed neighbours are only its nearest, and may leave out bonds that are over about a tenth longer. So these volumes and the series leave out the new site that a vacancy's atom may take elsewhere, which its formation volume and enthalpy would include. A charged defect's values depend on where its electrons go, and have the Fermi level tied to the valence band's top unless they name the conduction band. Where a strain splits either edge, dipoles and slopes take its mean, while the series takes the highest valence state and the lowest conduction one. Under biaxial strain the crystal is a film on the named plane with a free face, and under uniaxial stress a bar along the named direction with free sides, both by linear elasticity. Slopes are for the printed orientation under each equivalent plane or direction. The series takes at each sign the one that lowers the energy most, as if the defect could turn. Each charge is oriented and turned by itself, so the difference of two charges' printed slopes needn't be a level's.", "notes": ["At the charge -2: In the search this pair lay above its separated parts at every Fermi level, so it isn't bound, and would last only while they can't move.", "By the search it can also take the charge -3, +1 and +2, at which it wasn't strained."], "host_crystal": {"space_group": "F-43m", "a_b_c_Å": {"HSE06": [6.146, 6.146, 6.146], "DD-r²SCAN": [6.111, 6.111, 6.111], "r²SCAN": [6.114, 6.114, 6.114]}, "volume_per_atom_Å3": {"HSE06": 29.02, "DD-r²SCAN": 28.53, "r²SCAN": 28.57}, "bulk_modulus_GPa": {"HSE06": 48, "DD-r²SCAN": 51, "r²SCAN": 50}, "elastic_constants_in_HSE06_GPa": {"C11": 69, "C12": 37, "C44": 32}, "band_gap_eV": {"HSE06": 2.16, "DD-r²SCAN": 2.5, "r²SCAN": 1.8}, "gap_under_pressure_meV_per_GPa": {"HSE06": 109.3, "DD-r²SCAN": 105.5, "r²SCAN": 100.9, "G₀W₀": 112.7}, "dipole_to_add_per_unit_charge_for_the_conduction_band_in_HSE06_eV": [5.2, 5.2, 5.2, 0.0, 0.0, 0.0]}, "states": [{"charge": 0, "net_spin_μB": 1, "structure_in_HSE06": {"point_group_within_0.04_Å": "m", "in_words": "One N has 3 Zn at 1.97 to 1.98 Å, and lies 0.66 Å from a site of Te, which in the perfect crystal has 4 neighbours at a mean 2.66 Å. A site of Zn, which in the perfect crystal has 4 neighbours at a mean 2.66 Å, is empty, with 2 Te at 2.12 Å, 1 Te at 2.52 Å and 1 N at 3.33 Å from its middle. The host's other largest moves are Te by 0.77 Å, Te by 0.77 Å, Zn by 0.57 Å and Zn by 0.54 Å. The largest moments, in μB, are 0.81 on N.", "nearest_atoms_Å": ["N 0.95 0.95 -0.97", "Zn 1.84 -0.52 -1.94", "Zn -0.52 1.84 -1.94", "Zn 1.88 1.88 0.52", "Te 0.04 -1.94 2.57", "Te -1.94 0.04 2.57", "Te -2.40 -2.40 -0.50"]}, "Bader_charges_and_volumes_in_HSE06": "N -1.09 e and 20.5 Å³; the perfect host's Te -0.64 e and 41.0 Å³; the perfect host's Zn +0.64 e and 17.0 Å³", "elastic_dipole_eV": {"HSE06": [-9.3, -9.3, -5.7, -1.6, -1.6, 3.8], "DD-r²SCAN": [-10.2, -10.2, -6.4, -1.4, -1.4, 4.2], "r²SCAN": [-10.5, -10.5, -6.7, -1.3, -1.3, 4.2]}, "relaxation_volume_Å3": {"HSE06": -27.3, "DD-r²SCAN": -28.2, "r²SCAN": -29.8}, "slopes_of_the_formation_energy": {"meV_per_%_of_biaxial_strain": {"(0 0 1)": {"HSE06": 125, "DD-r²SCAN": 135, "r²SCAN": 137}, "(0 1 0), (1 0 0)": {"HSE06": 50, "DD-r²SCAN": 55, "r²SCAN": 58}}, "meV_per_%_of_strain_under_uniaxial_stress": {"[1 1 0]": {"HSE06": 23, "DD-r²SCAN": 25, "r²SCAN": 26}, "[1 -1 0]": {"HSE06": 100, "DD-r²SCAN": 109, "r²SCAN": 110}, "[1 0 -1], [0 1 -1]": {"HSE06": 9, "DD-r²SCAN": 13, "r²SCAN": 16}, "[0 1 1], [1 0 1]": {"HSE06": 40, "DD-r²SCAN": 41, "r²SCAN": 42}}}}, {"charge": -1, "net_spin_μB": 2, "structure_in_HSE06": {"point_group_within_0.04_Å": "m", "in_words": "One N has 3 Zn at 1.98 Å, and lies 0.66 Å from a site of Te, which in the perfect crystal has 4 neighbours at a mean 2.66 Å. A site of Zn, which in the perfect crystal has 4 neighbours at a mean 2.66 Å, is empty, with 2 Te at 2.44 Å, 1 Te at 2.65 Å and 1 N at 3.33 Å from its middle. The host's other largest moves are Zn by 0.55 Å, Zn by 0.55 Å and Zn by 0.52 Å. The largest moments, in μB, are 0.82 on N and 0.47 on Te.", "nearest_atoms_Å": ["N -0.96 -0.96 -0.96", "Zn -1.89 -1.86 0.53", "Zn -1.88 0.54 -1.88", "Zn 0.53 -1.86 -1.89", "Te 2.43 2.33 -0.43", "Te -0.43 2.33 2.43", "Te 2.52 -0.53 2.52"]}, "Bader_charges_and_volumes_in_HSE06": "N -1.09 e and 20.3 Å³", "elastic_dipole_eV": {"HSE06": [-11.9, -13.6, -11.9, 3.5, 1.4, 3.5], "DD-r²SCAN": [-12.7, -14.5, -12.7, 3.6, 1.2, 3.6], "r²SCAN": [-13.2, -14.8, -13.2, 3.5, 1.0, 3.5]}, "relaxation_volume_Å3": {"HSE06": -42.1, "DD-r²SCAN": -41.9, "r²SCAN": -44.1}, "relaxation_volume_with_the_Fermi_level_at_the_conduction_band_Å3": {"HSE06": -59.7, "DD-r²SCAN": -58.8, "r²SCAN": -60.2}, "slopes_of_the_formation_energy": {"meV_per_%_of_biaxial_strain": {"(0 0 1), (1 0 0)": {"HSE06": 128, "DD-r²SCAN": 134, "r²SCAN": 137}, "(0 1 0)": {"HSE06": 92, "DD-r²SCAN": 96, "r²SCAN": 102}}, "meV_per_%_of_strain_under_uniaxial_stress": {"[1 1 0], [0 1 1]": {"HSE06": 27, "DD-r²SCAN": 30, "r²SCAN": 33}, "[1 -1 0], [0 1 -1]": {"HSE06": 99, "DD-r²SCAN": 103, "r²SCAN": 103}, "[1 0 -1]": {"HSE06": 59, "DD-r²SCAN": 60, "r²SCAN": 61}, "[1 0 1]": {"HSE06": 32, "DD-r²SCAN": 35, "r²SCAN": 41}}}}, {"charge": -2, "net_spin_μB": 1, "structure_in_HSE06": {"point_group_within_0.04_Å": "3m", "in_words": "One N has 3 Zn at 1.98 Å, and lies 0.66 Å from a site of Te, which in the perfect crystal has 4 neighbours at a mean 2.66 Å. A site of Zn, which in the perfect crystal has 4 neighbours at a mean 2.66 Å, is empty, with 3 Te at 2.47 Å and 1 N at 3.32 Å from its middle. The host's other largest moves are Zn by 0.54 Å, Zn by 0.54 Å and Zn by 0.53 Å. The largest moments, in μB, are 0.82 on N.", "nearest_atoms_Å": ["N 0.96 -0.96 0.96", "Zn -0.55 -1.87 1.87", "Zn 1.87 0.55 1.87", "Zn 1.87 -1.87 -0.55", "Te -2.39 -0.47 -2.39", "Te 0.47 2.39 -2.39", "Te -2.39 2.39 0.47"]}, "Bader_charges_and_volumes_in_HSE06": "N -1.09 e and 20.4 Å³", "elastic_dipole_eV": {"HSE06": [-12.9, -12.9, -12.9, -1.8, 1.8, -1.8], "DD-r²SCAN": [-13.6, -13.6, -13.6, -1.7, 1.7, -1.7], "r²SCAN": [-13.7, -13.7, -13.7, -1.6, 1.6, -1.6]}, "relaxation_volume_Å3": {"HSE06": -43.5, "DD-r²SCAN": -42.9, "r²SCAN": -44.2}, "relaxation_volume_with_the_Fermi_level_at_the_conduction_band_Å3": {"HSE06": -78.5, "DD-r²SCAN": -76.8, "r²SCAN": -76.5}, "slopes_of_the_formation_energy": {"meV_per_%_of_biaxial_strain": {"(0 0 1), (0 1 0), (1 0 0)": {"HSE06": 120, "DD-r²SCAN": 124, "r²SCAN": 126}}, "meV_per_%_of_strain_under_uniaxial_stress": {"[1 1 0], [1 0 -1], [0 1 1]": {"HSE06": 77, "DD-r²SCAN": 79, "r²SCAN": 79}, "[1 -1 0], [0 1 -1], [1 0 1]": {"HSE06": 41, "DD-r²SCAN": 44, "r²SCAN": 46}}}}], "levels": [{"transition": "(0/-1)", "notes": ["In r²SCAN it lies outside the gap."], "above_the_valence_band_eV": {"HSE06": 0.42, "DD-r²SCAN": 0.3, "r²SCAN": -0.15}, "growth_of_its_distance_from_the_valence_band_meV_per_GPa": {"HSE06": -93, "DD-r²SCAN": -86, "r²SCAN": -89}, "growth_of_its_distance_from_the_conduction_band_meV_per_GPa": {"HSE06": 202, "DD-r²SCAN": 191, "r²SCAN": 190}}, {"transition": "(-1/-2)", "above_the_valence_band_eV": {"HSE06": 0.41, "DD-r²SCAN": 0.49, "r²SCAN": 0.28}, "growth_of_its_distance_from_the_valence_band_meV_per_GPa": {"HSE06": -8, "DD-r²SCAN": -6, "r²SCAN": -1}, "growth_of_its_distance_from_the_conduction_band_meV_per_GPa": {"HSE06": 118, "DD-r²SCAN": 112, "r²SCAN": 102}}], "agreement_of_the_methods": "Each of the defect's volumes and slopes has 3 methods. Of the 24 that aren't close to zero, they agree on every sign, and their range is a median 8% of the largest size. They agree on the order of the charges' volumes.", "series_in_HSE06": {"hydrostatic_pressure": {"volume_change_%": [-1.5, 0.0, 1.5], "pressure_GPa": [0.74, 0.0, -0.69], "band_gap_eV": [2.236, 2.157, 2.08], "charge_0": {"change_in_formation_energy_meV": [-132, 0, 111], "mean_distance_from_N_to_its_3_nearest_Zn_Å": [1.968, 1.976, 1.983], "mean_distance_from_an_empty_site_of_Zn_to_its_neighbours_Å": [2.488, 2.521, 2.556]}, "charge_-1": {"change_in_formation_energy_meV": [-200, 0, 175], "mean_distance_from_N_to_its_3_nearest_Zn_Å": [1.971, 1.978, 1.985], "mean_distance_from_an_empty_site_of_Zn_to_its_neighbours_Å": [2.663, 2.716, 2.775]}, "charge_-2": {"change_in_formation_energy_meV": [-205, 0, 184], "mean_distance_from_N_to_its_3_nearest_Zn_Å": [1.973, 1.98, 1.986], "mean_distance_from_an_empty_site_of_Zn_to_its_neighbours_Å": [2.646, 2.686, 2.727]}, "(0/-1)_above_the_valence_band_eV": [0.356, 0.424, 0.488], "(-1/-2)_above_the_valence_band_eV": [0.407, 0.412, 0.421], "notes": ["At 0 and +1.5%, the two levels of the charge -1 are in reverse order, so it isn't stable at any Fermi level there."]}, "biaxial_strain_on_(0 0 1)_unless_another_is_named": {"strain_%": [-2.0, -1.0, 0.0, 1.0, 2.0], "stress_GPa": [-1.42, -0.68, 0.0, 0.64, 1.24], "volume_change_per_unit_strain": 0.93, "band_gap_eV": [2.188, 2.176, 2.157, 2.056, 1.958], "rise_of_the_valence_top_beyond_its_mean_slope_meV": [60, 28, 0, 51, 98], "what_spin–orbit_coupling_would_add_to_that_rise_meV": [3, 1, 0, -24, -44], "charge_0": {"plane": ["(0 0 1)", "(0 0 1)", null, "(0 1 0)", "(0 1 0)"], "change_in_formation_energy_meV": [-300, -137, 0, 41, 65], "mean_distance_from_N_to_its_3_nearest_Zn_Å": [1.967, 1.972, 1.976, 1.98, 1.985], "mean_distance_from_an_empty_site_of_Zn_to_its_neighbours_Å": [2.505, 2.514, 2.521, 2.55, 2.579]}, "charge_-1": {"plane": ["(0 0 1)", "(0 0 1)", null, "(0 1 0)", "(0 1 0)"], "change_in_formation_energy_meV": [-407, -186, 0, 34, 60], "mean_distance_from_N_to_its_3_nearest_Zn_Å": [1.969, 1.974, 1.978, 1.982, 1.986], "mean_distance_from_an_empty_site_of_Zn_to_its_neighbours_Å": [2.634, 2.665, 2.716, 2.743, 2.775]}, "charge_-2": {"change_in_formation_energy_meV": [-395, -186, 0, 10, 13], "mean_distance_from_N_to_its_3_nearest_Zn_Å": [1.971, 1.975, 1.98, 1.984, 1.989], "mean_distance_from_an_empty_site_of_Zn_to_its_neighbours_Å": [2.638, 2.662, 2.686, 2.712, 2.738]}, "(0/-1)_above_the_valence_band_eV": [0.318, 0.375, 0.424, 0.417, 0.419], "(-1/-2)_above_the_valence_band_eV": [0.424, 0.413, 0.412, 0.388, 0.366], "notes": ["At 0, +1% and +2%, the two levels of the charge -1 are in reverse order, so it isn't stable at any Fermi level there."]}, "uniaxial_stress_along_[1 1 0]_unless_another_is_named": {"strain_%": [-1.0, 0.0, 1.0], "stress_GPa": [-0.67, 0.0, 0.64], "volume_change_per_unit_strain": 0.46, "band_gap_eV": [2.131, 2.157, 2.107], "rise_of_the_valence_top_beyond_its_mean_slope_meV": [48, 0, 25], "what_spin–orbit_coupling_would_add_to_that_rise_meV": [-22, 0, -3], "charge_0": {"direction": ["[1 -1 0]", null, "[1 0 -1]"], "change_in_formation_energy_meV": [-107, 0, 2], "mean_distance_from_N_to_its_3_nearest_Zn_Å": [1.973, 1.976, 1.977], "mean_distance_from_an_empty_site_of_Zn_to_its_neighbours_Å": [2.529, 2.521, 2.54]}, "charge_-1": {"direction": ["[1 -1 0]", null, "[1 1 0]"], "change_in_formation_energy_meV": [-171, 0, -2], "mean_distance_from_N_to_its_3_nearest_Zn_Å": [1.975, 1.978, 1.979], "mean_distance_from_an_empty_site_of_Zn_to_its_neighbours_Å": [2.68, 2.716, 2.732]}, "charge_-2": {"direction": ["[1 1 0]", null, "[1 -1 0]"], "change_in_formation_energy_meV": [-177, 0, -14], "mean_distance_from_N_to_its_3_nearest_Zn_Å": [1.977, 1.98, 1.981], "mean_distance_from_an_empty_site_of_Zn_to_its_neighbours_Å": [2.677, 2.686, 2.701]}, "(0/-1)_above_the_valence_band_eV": [0.36, 0.424, 0.42], "(-1/-2)_above_the_valence_band_eV": [0.406, 0.412, 0.401], "notes": ["At 0 and +1%, the two levels of the charge -1 are in reverse order, so it isn't stable at any Fermi level there."]}}, "run_times": ["r²SCAN relaxation and search for lower states of the perfect supercell, in the DFT code (256 atoms): 479 s on 32 vCPUs (AMD EPYC).", "r²SCAN relaxation, in the DFT code, 7 runs (255 atoms): 823 to 1,849 s each on 32 vCPUs (AMD EPYC 9755, Intel Xeon 6975P-C).", "HSE06 relaxation and search for lower states of the perfect supercell, in the DFT code (256 atoms): 156 s on one H200.", "HSE06 relaxation, in the DFT code, 2 runs (255 atoms): 97 to 126 s each on one H100.", "HSE06 relaxation and search for lower states, in the DFT code, 3 runs (255 atoms): 182 to 267 s each on one H100.", "HSE06 relaxations and searches for lower states under strain of the perfect supercell, in the DFT code, 6 runs (256 atoms): 285 to 548 s each on one H200.", "HSE06 relaxations and searches for lower states under strain, in the DFT code, 3 runs (255 atoms): 1,385 to 1,550 s each on one H100.", "DD-r²SCAN relaxation and search for lower states of the perfect supercell, in the DFT code (256 atoms): 215 s on one H200.", "DD-r²SCAN relaxation and search for lower states, in the DFT code, 3 runs (255 atoms): 254 to 338 s each on one H100.", "r²SCAN relaxation and search for lower states, in the DFT code, 3 runs (255 atoms): 1,270 to 1,890 s each on 32 vCPUs (AMD EPYC 9755, Intel Xeon 6975P-C)."]}